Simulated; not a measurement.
{"formula": "EuGaSn", "space_group": "P6_3/mmc", "property": "Mössbauer parameters", "of": {"nucleus": "119Sn"}, "method": {"name": "r²SCAN", "program": "dft", "known_error": "In our tests its isomer shifts missed 27 measured ones by 0.12 mm/s on average, and its splittings were typically a quarter off, and too large for tin(II)."}, "notes": ["The parameters are for atoms at rest. Velocities are for the γ ray of 23.87 keV. The splitting has the sign of eQVzz, for the excited level's tabulated quadrupole moment Q of −132 mb (Stone, IAEA, INDC(NDS)-0833, 2021).", "The hyperfine field rests on the calculated magnetic order, leaves out its orbital and dipolar parts, and isn't given as a value. At Sb in Pd₂MnSb it was 15% too large (Phys. Rev. C 13, OSTI 7362589).", "The isomer shift is against CaSnO₃ or SnO₂, from the density at the nucleus by a straight line that is fitted to the measured shifts of 27 sites. How well it ranks similar crystals hasn't been tested.", "Spin–orbit coupling is left out, which can move the gradients at and beside Eu and Sn. In our tests it moved some heavy elements' by next to nothing, and Bi's in Bi₂Se₃ by over half.", "The gradients are those of the magnetic state, whose order, uneven filling of the orbitals or slight distortion can give a site a gradient or an asymmetry that the structure's symmetry forbids.", "The remaining notes are on the crystal's structure and ground state.", "r²SCAN puts Eu's filled 4f levels too high, which narrows the gap of a compound of divalent Eu or closes it, and its volume can be 5% too small.", "A non-collinear magnetic order, of which none was calculated, may be lower.", "r²SCAN can choose the wrong magnetic order in a metal."], "caution": "The crystal's structure or ground state is in some doubt; see the notes after the results.", "values": {"sites": {"Sn": {"isomer_shift_mm_per_s": 1.89, "quadrupole_splitting_mm_per_s": 0.72, "Vzz_1e21_V_per_m2": -8.67, "asymmetry": 0.01, "Vzz_axis": "along c", "contact_hyperfine_field_T": null}}}, "structure": {"cell": {"a": 4.517, "c": 18.171}, "sites": [["Eu", "2a", 0, 0, 0], ["Eu", "2b", 0, 0, 0.25], ["Ga", "4f", "1/3", "2/3", 0.1624], ["Sn", "4f", "1/3", "2/3", 0.6155]], "relaxed_in": "r²SCAN", "starting_structure": "a measured one from the Crystallography Open Database"}, "ground_state": {"method": "r²SCAN", "program": "dft", "energy_above_hull_meV_per_atom": 0, "magnetic_order": "antiferromagnetic", "kind_of_order_is_decided_in_this_method": false}, "notes_on_the_results": {"notes": ["At Sn the calculation gives a contact hyperfine field of size 7.1 T.", "By Löwdin's projections, Sn's valence shell holds 1.23 s and 2.80 p electrons, of which the p orbital along the axis of Vzz holds 1.05 electrons, and the two across it 0.88 each on average. These counts move charge from anions to cations, so they compare only between sites with like neighbours, and to about 0.03 electron. In our tests an imbalance of under 0.2 electron followed the gradient poorly. In a few test crystals an s electron was worth about +3.6 mm/s of shift, and a p electron −0.4.", "The remaining notes are on the crystal's structure and ground state.", "The magnetic order is undecided, since the lowest states are too close to rank with confidence.", "Spin–orbit coupling takes the ground state's density of states at the Fermi level from 0.22 to 0.34 per eV per atom."]}, "run_times": {"this_property": ["r²SCAN single point with electric field gradients, 2 runs (24 atoms, spin-polarised): 4.2 min (140 k-points) and 6.3 min (294 k-points) on 16 vCPUs (AMD EPYC).", "r²SCAN single point (24 atoms, 216 k-points, spin-polarised): 5.6 min on 16 vCPUs (AMD EPYC).", "Together these used 4.3 vCPU-hours."]}}